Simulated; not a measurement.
{"formula": "FeAsS", "space_group": "P2_1/c", "property": "point defect", "of": {"defect": "O on S's site"}, "method": {"name": "HSE06 supercell at one k-point, with the atoms held where r²SCAN left them after a search in PBEsol, and corrected for its size", "program": "VASP 6.6.1, with our DFT code for the band gap and the permittivities, and pydefect 0.10.1 for the correction"}, "notes": ["Charges from +2 to −2 were calculated, in a supercell of 72 atoms whose images lie 10.7 Å apart. There, at one mean-value k-point, away from Γ, VASP relaxed 20 defect structures with PBEsol, and then, with r²SCAN, the best at each charge that the defect held. A relaxation stops, often at its first step in the second functional, once it is predicted to gain under 4 meV more in the first or 8 meV in the second, and that gain is counted. One that runs out of steps may have up to 50 meV left. The size correction (after Kumagai and Oba) uses a static permittivity of 29 to 33 by axis.", "Each charge's spin was chosen at a k-point that splits degenerate levels, and in PBEsol unless another came close there, so a higher one may be the true one. An electron that might trap itself beside it wasn't sought. Only the nearest neighbours are listed, so longer bonds may be left out.", "HSE06 may make the gap of a non-magnetic compound of Fe far too wide, as it does pyrite's by over 1 eV, so levels may lie nearer one edge or both than is given."], "caution": "Some of these results are doubtful; see the notes after them.", "structure": {"cell": {"a": 5.697, "b": 5.643, "c": 5.714, "beta": 111.72}, "sites": [["Fe", "4e", 0.2126, 0.0087, 0.2038], ["As", "4e", 0.3527, 0.6304, 0.1288], ["S", "4e", 0.1523, 0.1304, 0.8225]], "relaxed_in": "r²SCAN", "starting_structure": "a measured one from the Crystallography Open Database"}, "values": {"host_band_gap_eV": 1.28}, "ground_state": {"method": "r²SCAN", "program": "our DFT code", "energy_above_hull_meV_per_atom": 5, "magnetic_order": "none"}, "notes_on_the_results": {"notes": ["VASP then ran HSE06 on five of the defect's structures and on the perfect cell, with the atoms held. Those are the states that were stable in r²SCAN or might become so, and the hybrid hasn't tested any other charge. The valence-band top is the perfect cell's highest level, moved by r²SCAN's step from its k-point to the true top, and the gap of 1.3 eV is HSE06's by our DFT code.", "As the Fermi level rises through the gap, the defect's charge seems to go from +2 to +1, then −1. (+2/+1) isn't settled, and came out 0.61 eV above the valence-band top and 0.67 eV below the conduction-band bottom. (+1/−1) isn't settled: at a charge of 0, a further electron may well be held like the one before it, but this method can't show by how much. Whatever that state's energy, the charges +1 and −1 cross 0.91 eV above the valence-band top and 0.37 eV below the conduction-band bottom, so the donor level is at least that deep. The charge of −1 may not be stable at all, since the state at a charge of 0 may lie lower.", "Counting from the valence-band top, the study from r²SCAN's energies, in the same gap, has (+2/+1) at 0.44 eV; (+1/0) at 0.50 eV; (0/−1) at 0.95 eV.", "At a charge of −1, with one unpaired electron, it has 1 As at 1.99 Å and 3 Fe at 2.14 to 2.34 Å, where S had 3 Fe at 2.17 to 2.21 Å and 1 As at 2.37 Å. At a charge of +1, with one unpaired electron, it has 3 Fe at 1.99 to 2.34 Å and 1 As at 2.13 Å, where S had 3 Fe at 2.17 to 2.21 Å and 1 As at 2.37 Å. At a charge of +2, with two unpaired electrons, it has 3 Fe at 1.99 to 2.31 Å and 1 As at 2.15 Å, where S had 3 Fe at 2.17 to 2.21 Å and 1 As at 2.37 Å.", "At a charge of +2, HSE06 leaves a force of 2.7 eV/Å, net of any in the perfect cell, on an atom, so that state might gain up to some tenths of an eV by relaxing.", "At a charge of +2, +1 and −1 the host's own atoms have taken moments in the hybrid, which the runs without spin lack. That can make it far too stable, so these levels and energies can't be trusted.", "These further numbers aren't settled. By HSE06's own states, at +2, +1, 0, −1 and −2, (+1/0) lies 2.22 eV inside the conduction band. A level so far inside a band says little of the defect, since one of its two states is then far from the lowest at its charge.", "The remaining notes are on the crystal's structure and ground state.", "At its size, the gap in r²SCAN is typically 20 to 40% too narrow, by our tests, and can be under half the real one."], "on_the_method": {"known_error": "This sort of defect wasn't checked systematically, but donors' levels deeper than 0.1 eV were 0.3 eV from measured ones on average, and anion vacancies' 0.5 eV."}}, "run_times": {"this_property": ["Our DFT code, r²SCAN single point (12 atoms, 48 k-points): 8 s on 4 vCPUs (AMD EPYC).", "Our DFT code, HSE06 single point with band energies (12 atoms, 96 k-points, bands at 7 k-points): 3.3 min on 16 vCPUs (AMD EPYC).", "Our DFT code, HSE06 single point (12 atoms, 96 k-points): 1.8 min on 16 vCPUs (AMD EPYC).", "Our DFT code, r²SCAN single point with band energies (12 atoms, 5×5×5 k-mesh, bands at 4 k-points): 16 s on 4 vCPUs (AMD EPYC).", "Our DFT code, r²SCAN DFPT Γ-point phonons, permittivity and Born charges with their ground state (12 atoms, 150 k-points, further k-points of its own for the field's response): 57 s on 16 vCPUs (AMD EPYC).", "pydefect, finite-size charge corrections, 25 runs: 1 to 3 s each on 4 vCPUs (AMD EPYC), summing to 52 s.", "Its runs, timed or not, include those on the perfect crystal, and the semilocal search for the defect's structures."]}}